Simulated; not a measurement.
{"formula": "FeCr4F12", "space_group": "Immm", "property": "phonon spectrum", "method": {"name": "harmonic phonons by finite displacements in r²SCAN+U", "program": "Our DFT code for the forces and phonopy 4.13 for the interpolation, with our own scripts for the force constants and sums", "known_error": "In our tests of r²SCAN, 11 of 136 crystals with a measured structure had an imaginary mode, and in 7 crystals whose lowest mode was at 20i to 73i cm⁻¹, VASP's lay within 9 cm⁻¹ of it."}, "notes": ["The force constants are from frozen waves at 5 distinct wavevectors, on a superlattice that is at least 13 Å across.", "Its magnetic state has less symmetry than its space group, as has any distortion that comes with it, which can split modes, and where it makes two kinds of one named point, the softer is listed.", "The electrons are smeared by 0.15 eV, which weakens any anomaly that comes from the Fermi surface.", "The zone's boundary is listed only where a wave doubles the cell.", "r²SCAN can invent an imaginary mode in a magnetic metal: in our test it gave a stable ferromagnet (hcp Co) a large one, in two programs.", "The k-points can move a metal's low modes far: in our tests a denser mesh raised one by half in one metal, and made a large imaginary one real in another.", "The dispersion's lines are in the reciprocal axes of the conventional cell, and run from Γ up to the wave that doubles the primitive cell. A point with * is interpolated, which is least sure for the lowest branches, and can make a real mode imaginary.", "A negative frequency is an imaginary one.", "Wavevectors q are in the reciprocal axes of the conventional cell.", "The remaining notes are on the crystal's structure and ground state.", "r²SCAN+U can choose the wrong magnetic order, or give one to a crystal that really has none."], "caution": "Some of these results are doubtful; see the notes after them.", "structure": {"cell": {"a": 7.339, "b": 7.767, "c": 7.851}, "sites": [["Fe", "2a", 0, 0, 0], ["Cr", "8k", 0.25, 0.25, 0.25], ["F", "8l", 0, 0.3047, 0.3002], ["F", "8m", 0.1803, 0, 0.238], ["F", "8n", 0.1816, 0.2247, 0]], "relaxed_in": "r²SCAN+U (U = 2.5 eV on Fe and 1 eV on Cr)", "starting_structure": "a calculated one from the Alexandria database"}, "values": {"has_imaginary_modes": true, "most_imaginary_frequency_cm-1": -190, "most_imaginary_at": "q = (0, 0, 1)", "highest_frequency_cm-1": 564, "optical_frequencies_at_gamma_cm-1": [-139, -34, 53, 67, 100, 128, 129, 132, 136, 137, 145, 150, 184, 185, 185, 187, 194, 200, 208, 223, 229, 248, 254, 257, 258, 259, 263, 276, 279, 285, 292, 308, 314, 323, 355, 375, 381, 393, 436, 440, 443, 468, 488, 504, 538, 540, 548, 549], "frequencies_at_zone_boundary_cm-1": {"q = (0, 0, 1)": [-190, -65, -62, 50, 80, 85, 93, 102, 117, 127, 129, 136, 136, 153, 156, 178, 179, 196, 197, 211, 212, 213, 220, 230, 232, 236, 242, 260, 261, 273, 279, 279, 286, 302, 303, 316, 318, 329, 338, 370, 422, 437, 457, 461, 473, 482, 506, 537, 540, 548, 548], "q = (1/2, 1/2, 0)": [-98, -70, 33, 78, 83, 92, 108, 118, 121, 132, 139, 140, 149, 154, 159, 166, 190, 201, 202, 203, 215, 216, 219, 240, 247, 258, 270, 271, 273, 277, 283, 295, 300, 314, 325, 333, 347, 352, 360, 369, 380, 388, 390, 395, 412, 468, 471, 555, 555, 558, 560], "q = (1/2, 0, 1/2)": [31, 32, 45, 54, 71, 92, 103, 120, 128, 134, 135, 148, 151, 155, 159, 179, 183, 196, 201, 205, 209, 215, 224, 252, 255, 261, 270, 273, 278, 291, 292, 297, 300, 318, 325, 332, 343, 350, 355, 357, 372, 373, 377, 391, 413, 487, 489, 555, 555, 558, 560], "q = (0, 1/2, 1/2)": [46, 47, 50, 66, 71, 74, 76, 114, 129, 134, 137, 142, 150, 158, 169, 174, 186, 187, 206, 213, 221, 225, 232, 236, 250, 266, 267, 269, 278, 279, 288, 291, 294, 303, 323, 352, 353, 353, 359, 363, 378, 380, 395, 403, 426, 444, 449, 539, 540, 548, 548]}, "dispersion_cm-1": {"(ζ, 0, 0)": {"ζ = 0": [-139, -34, 0, 0, 0, 53, 67, 100, 128, 129, 132, 136, 137, 145, 150, 184, 185, 185, 187, 194, 200, 208, 223, 229, 248, 254, 257, 258, 259, 263, 276, 279, 285, 292, 308, 314, 323, 355, 375, 381, 393, 436, 440, 443, 468, 488, 504, 538, 540, 548, 549], "ζ = 1/2*": [-129, -51, -26, -10, 22, 87, 89, 113, 127, 130, 136, 139, 151, 152, 155, 158, 177, 194, 201, 207, 208, 210, 218, 238, 243, 245, 260, 262, 266, 273, 274, 297, 301, 309, 328, 338, 340, 347, 351, 358, 373, 375, 428, 445, 452, 475, 518, 556, 557, 557, 558], "ζ = 1": [-190, -65, -62, 50, 80, 85, 93, 102, 117, 127, 129, 136, 136, 153, 156, 178, 179, 196, 197, 211, 212, 213, 220, 230, 232, 236, 242, 260, 261, 273, 279, 279, 286, 302, 303, 316, 318, 329, 338, 370, 422, 437, 457, 461, 473, 482, 506, 537, 540, 548, 548]}, "(0, ζ, 0)": {"ζ = 0": [-139, -34, 0, 0, 0, 53, 67, 100, 128, 129, 132, 136, 137, 145, 150, 184, 185, 185, 187, 194, 200, 208, 223, 229, 248, 254, 257, 258, 259, 263, 276, 279, 285, 292, 308, 314, 323, 355, 375, 381, 393, 436, 440, 443, 468, 488, 504, 538, 540, 548, 549], "ζ = 1/2*": [-136, -58, 48, 59, 87, 97, 99, 101, 116, 118, 139, 146, 154, 156, 162, 172, 182, 187, 197, 206, 210, 224, 231, 235, 237, 244, 258, 268, 270, 271, 275, 276, 282, 304, 313, 325, 334, 342, 377, 384, 386, 393, 419, 433, 458, 466, 472, 537, 540, 548, 549], "ζ = 1": [-190, -65, -62, 50, 80, 85, 93, 102, 117, 127, 129, 136, 136, 153, 156, 178, 179, 196, 197, 211, 212, 213, 220, 230, 232, 236, 242, 260, 261, 273, 279, 279, 286, 302, 303, 316, 318, 329, 338, 370, 422, 437, 457, 461, 473, 482, 506, 537, 540, 548, 548]}, "(0, 0, ζ)": {"ζ = 0": [-139, -34, 0, 0, 0, 53, 67, 100, 128, 129, 132, 136, 137, 145, 150, 184, 185, 185, 187, 194, 200, 208, 223, 229, 248, 254, 257, 258, 259, 263, 276, 279, 285, 292, 308, 314, 323, 355, 375, 381, 393, 436, 440, 443, 468, 488, 504, 538, 540, 548, 549], "ζ = 1/2*": [-47, 23, 44, 54, 82, 89, 93, 101, 102, 134, 136, 142, 152, 164, 169, 181, 184, 184, 201, 202, 210, 225, 229, 235, 237, 244, 261, 268, 268, 276, 282, 286, 302, 303, 313, 323, 338, 353, 356, 361, 368, 379, 427, 432, 459, 483, 489, 539, 540, 548, 548], "ζ = 1": [-190, -65, -62, 50, 80, 85, 93, 102, 117, 127, 129, 136, 136, 153, 156, 178, 179, 196, 197, 211, 212, 213, 220, 230, 232, 236, 242, 260, 261, 273, 279, 279, 286, 302, 303, 316, 318, 329, 338, 370, 422, 437, 457, 461, 473, 482, 506, 537, 540, 548, 548]}}, "density_of_states": {"bin_width_cm-1": 40, "percent_of_modes": [2, 5, 7, 11, 9, 10, 13, 10, 7, 6, 6, 4, 1, 8, 0], "percent_imaginary": 3.3}, "mean_frequency_cm-1": null, "zero_point_energy_meV_per_atom": null, "vibrational_entropy_J_per_K_mol_atoms": null, "isochoric_heat_capacity_J_per_K_mol_atoms": null}, "ground_state": {"method": "r²SCAN+U", "program": "our DFT code", "energy_above_hull_meV_per_atom": 96, "magnetic_order": "antiferromagnetic", "kind_of_order_is_decided_in_this_method": false}, "notes_on_the_results": {"notes": ["The imaginary modes weren't calculated again with more k-points, although too few can make one where the bands are steep.", "There are imaginary modes at 3 of the 5 wavevectors that were calculated. The lowest calculated mode is 190i cm⁻¹ at the zone-boundary point q = (0, 0, 1). It has 100% of its kinetic energy on F. F moves furthest. So the crystal, as calculated, would distort at 0 K, unless zero-point motion prevents it. Heat can make such a structure stable, which harmonic phonons can't show.", "The sums over the modes don't count as values, since they need every mode to be real. With every imaginary mode, which is 3.3% of all, taken as a real one of the same size, the sums over the zone give a mean frequency of 264 cm⁻¹, a zero-point energy of 49.0 meV per atom, and at 298 K an entropy of 25.5 and a heat capacity of 21.3 J/(K·mol of atoms). The lowest gap in the spectrum runs from 518 to 537 cm⁻¹.", "It's calculated as a metal, without LO–TO splitting, so if the real crystal has a gap, the top of each band of modes may be too low.", "The forces are those of its calculated antiferromagnetic order at 0 K.", "The remaining notes are on the crystal's structure and ground state.", "The lowest calculated mixture of competing phases rests on the fitted energy of Fe, with which that metal's compounds are usually off by 0.1 eV for each of its atoms, and seldom by over 0.3. Alloys and other metal-rich compounds of Fe are left out in r²SCAN+U, and one of them might lower the mixture.", "The magnetic order is undecided, since the lowest states are too close to rank with confidence.", "The ground state's Fermi level lies about 0.6 eV above a gap of about 1.6 eV, with 4 electrons between them for every 34 atoms.", "The crystal comes out as a metal with its U, which suits insulators: a U favours moments, and an order of charges or orbitals that would open a gap can be missed."]}, "run_times": {"this_property": ["Our DFT code, r²SCAN+U single point, 129 runs (spin-polarised): from 62 s (34 atoms, 108 k-points) to 11 min (68 atoms, 54 k-points) on 16 vCPUs, summing to 8.2 h.", "phonopy, phonon spectrum and thermal properties from given force constants (17 atoms): 1 s on 4 vCPUs (AMD EPYC).", "phonopy, phonon density of states from given force constants (17 atoms): 1 s on 4 vCPUs (AMD EPYC).", "phonopy, phonon dispersion from given force constants (17 atoms): 2 s on 4 vCPUs (AMD EPYC).", "Together these used 131 vCPU-hours."]}}